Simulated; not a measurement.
{"formula": "Ba4Ca3", "space_group": "I4/mmm", "property": "relaxed structure and formation energy", "method": {"name": "r²SCAN", "program": "dft", "known_error": "On alloys and other crystals with few anions or none in our tests, it missed measured formation enthalpies by 0.05 eV per atom and volumes by 1.5% on average. Its competing phases and elements may have used one too. Put on one zero, their energies agreed within 0.13 meV per atom in nine of ten, but about one magnetic run in fifty ended in another state."}, "notes": ["A learned potential took the relaxation's first steps, and DFT finished it. No distortion of lower symmetry was looked for, except any that an order of spins or orbitals brings, so the crystal may be unstable against one.", "The hull is built from a list of measured and predicted phases of these elements, in the same method. Most of those were relaxed by a learned potential and then loosely by DFT, which in a few left the potential's cell as it was.", "The states at the Fermi level are averaged over about 0.1 eV.", "A label such as Ba1 counts that element's sites, in the structure's order.", "The formation energy is relative to bcc Ba and fcc Ca.", "Our list of phases has no other structure of this formula, so none was compared."], "caution": "Some of these results are doubtful; see the notes after them.", "values": {"formation_energy_eV_per_atom": 0.014, "energy_above_hull_meV_per_atom": 14, "cohesive_energy_eV_per_atom": 2.04, "band_gap_eV": 0.0, "states_at_fermi_level_per_eV_per_atom": 0.74, "unenhanced_sommerfeld_coefficient_mJ_per_K2_per_mol_of_atoms": 1.75, "density_g_per_cm3": 2.8, "volume_Å3_per_atom": 56.64, "magnetic_order": "none", "kind_of_order_is_decided_in_this_method": false, "dimensions_of_bonding": 3, "is_polar": false, "nearest_neighbours_Å": {"Ba–Ca": 4.14}, "neighbours": {"Ba1": "4 Ca at 4.15 Å and 9 Ba (4 at 4.48, 1 at 4.78 and 4 at 4.79 Å)", "Ba2": "8 Ca (4 at 4.14 and 4 at 4.15 Å) and 6 Ba (1 at 4.77, 1 at 4.78 and 4 at 4.79 Å)", "Ca1": "8 Ba at 4.14 Å [cube]", "Ca2": "8 Ba at 4.15 Å [cube]"}, "lowest_mixture_of_other_formulas": [{"formula": "Ba", "share_of_atoms": 0.571}, {"formula": "Ca", "share_of_atoms": 0.429}], "energy_above_that_mixture_meV_per_atom": 14}, "structure": {"cell": {"a": 4.795, "c": 34.493}, "sites": [["Ba", "4e", 0, 0, 0.2925], ["Ba", "4e", 0, 0, 0.4309], ["Ca", "2a", 0, 0, 0], ["Ca", "4e", 0, 0, 0.1384]], "relaxed_in": "r²SCAN", "before_relaxation": {"source": "a calculated one from the Alexandria database", "space_group": "I4/mmm", "cell": {"a": 4.732, "c": 33.75}, "sites": [["Ba", "4e", 0, 0, 0.2915], ["Ba", "4e", 0, 0, 0.4303], ["Ca", "2a", 0, 0, 0], ["Ca", "4e", 0, 0, 0.1389]]}}, "notes_on_the_results": {"notes": ["The relaxed crystal is itself among the listed phases, one from Alexandria.", "No moments are counted, by the atomic spheres and the net moment, but the run that gives its energy is spin-polarised, which the real crystal may not be. Its spin density's absolute value adds up to 0.50 μB per atom. Other results here may be for a state without spin. A rougher run with a net moment of 1 μB held in the primitive cell lay 27 meV per atom lower, so a state with moments probably lies lower. In the run that had moments, the largest on an atom was 0.09 μB."]}, "run_times": {"relaxation_and_ground_state": ["The learned potential PET-MAD, first guess at the structure, which DFT may not use (7 atoms): 20 s on 4 vCPUs (AMD EPYC).", "r²SCAN single point, 7 runs (7 atoms): from 8 s (81 k-points, light settings) to 89 s (81 k-points, spin-polarised, light settings) on 4 vCPUs (AMD EPYC), summing to 4.3 min.", "r²SCAN single point, 3 runs (14 atoms, spin-polarised, light settings): from 21 s (64 k-points) to 83 s (100 k-points) on 16 vCPUs (AMD EPYC), summing to 2.2 min.", "r²SCAN relaxation, 5 runs: from 12 s (7 atoms, 256 k-points, 5 steps) to 1.9 min (14 atoms, 60 k-points, spin-polarised, 7 steps) on 16 vCPUs (AMD EPYC), summing to 4.9 min.", "r²SCAN relaxation (7 atoms, 128 k-points, 8 steps): 42 s on 4 vCPUs (AMD EPYC).", "r²SCAN single point with band energies, 3 runs (7 atoms, bands at 76 k-points): from 13 s (128 k-points) to 76 s (200 k-points, spin-polarised) on 16 vCPUs, summing to 2.0 min.", "Together these used 2.8 vCPU-hours."]}}